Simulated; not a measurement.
{"fragment": "AlCl2", "formula": "AlCl2", "covered_by": "AlCl*, 10 in the cell, or 9.9 a nm²", "face": "Rh(111)", "about": "Part of a network of reactions for the thermal atomic layer deposition of Rh on itself. The slab was cut from the crystal at rev-vdW-DF2's lattice (a = 3.811 Å), and is 6.6 Å thick, with its lowest 50% of atoms held. In rev-vdW-DF2's tests of this slab with Cl, CO and an adatom, a finer k-mesh than the energies' moved an energy of adsorption by up to 0.01 eV (0.6%), a wider cell (where the site was the same) by 0.04 eV (2.1%), and more held layers by 0.06 eV (3.0%), where the percentages are of those energies' mean size. The clean slab has no moment in rev-vdW-DF2, but r²SCAN+rVV10 has a magnetic state that is 3 meV an atom lower, which isn't used.", "method": "Plane-wave PAW DFT in our DFT code. rev-vdW-DF2 made the structures and vibrations, from starts that learned potentials proposed, and r²SCAN+rVV10, optB88-vdW and RPBE are single points on those structures. optB88-vdW is close kin to rev-vdW-DF2, so their agreement shows little. RPBE has no dispersion, so it binds large fragments too weakly, to the slab and to each other. A star marks what is adsorbed. Energies are electronic, with no zero-point energy unless they say so. PET-MAD ran with D3 dispersion. The slab is Rh64, with its lowest 32 atoms held, in a cell of 1.01 nm² by 27.5 Å, with a dipole correction. Its k-mesh is 2×2 shifted for structures and 3×3 shifted for energies, which are extrapolated from a Gaussian smearing of 0.2 eV. Each energy had a search for lower electronic states. rev-vdW-DF2's also tested for a magnet, and the other methods have spin only where it found one. In a bond or a structure the slab's atoms are marked (s) and the layer's (l), and z is from the slab's highest atom under the layer alone. Atoms count as bonded within 1.22 times the sum of their covalent radii plus 0.1 Å, and hollows of different stacking aren't told apart. Wavenumbers are with the slab held still, so by the reduced mass the stretch of a bond to one of its atoms is too low, by up to about half where that atom is much the lighter. The layer is held still too, so the stretch of a heavy atom's bond to one of its light atoms can be several times too low. The layer's copies are spectators, and whatever the equation names is added to them. Every structure has that same count, which stay whole on the slab but are arranged anew, and its energy is taken against the layer alone, as its own search arranged it, which needn't be the lowest way. What is added can squeeze the spectators into the rest of a small cell, which can cost more than on a wide face at this coverage. Only a metal atom that is added, bare or in a complex, may bond to spectators, and not if one of its ligands is their like. Any other bond to one counts as another species, and so as another step. Whether such a layer would form, or last at a process's temperature, isn't tested here.", "the_layer_alone_in_rev-vdW-DF2": {"copies_by_their_bonds": {"Al to 3 Rh": 9, "Al to 4 Rh": 1}, "contacts_of_bonding_length_between_copies": {"Al–Al": 13, "Al–Cl": 10}}, "known_errors": ["Against 9 binding energies of H, O and small molecules on Ru, Rh and Ir, derived from measurements, the mean absolute error was 0.33 eV (29% of the mean size) in rev-vdW-DF2, 0.49 (43%) in r²SCAN+rVV10, 0.33 (29%) in optB88-vdW and 0.29 (25%) in RPBE. In rev-vdW-DF2, all of them were too strong. RPBE's error is mostly that of NH₃ and two alkanes, which it binds too weakly or not at all. In rev-vdW-DF2, 7 differences between them of over 0.2 eV (0.61 on average) were 25% off, and 100% had the right sign. So rev-vdW-DF2 missed our pass mark (0.2 eV and 25%, with differences under 50% off and 85% right in sign). Trends between faces are barely tested. No measured case had a halogen, a precursor or a large ligand, or was on Mo or a compound.", "In all 26 whole reactions that were checked against tabulated enthalpies (of metal halides, carbonyls and RuO₄), all four methods put the way from the gaseous precursor to the film too far uphill, by a mean 1.6 to 1.9 eV a molecule (47% to 57% of the mean size). Their spread doesn't show this error, and how it's shared among the steps is unknown.", "That check is of clean faces. Among spectators only two values were checked, water's binding among O on Ru and CO's barrier to burning among O on Rh (with 0.44 of a layer, against the measured 0.5), and the mean absolute error was 0.18 eV (20% of the mean size) in rev-vdW-DF2, 0.33 (37%) in r²SCAN+rVV10, 0.18 (21%) in optB88-vdW and 0.27 (30%) in RPBE. These are too few for a pass.", "A lower arrangement may exist. A fragment that is no step's reactant has seldom had such a start.", "Of 161 random states and tops on covered faces, a search twice as long from another seed found one lower by over 0.1 eV for 29 (18%), by 1.12 eV at most, and only a higher one for 25. It found one for 1 of the 2 that had none.", "In 14 random cases with no spin in the narrower cells, VASP's r²SCAN+rVV10 gave the saddles' heights over their two ends within 0.008 eV of this program's on average (1.0% of their mean size), and 0.04 eV at worst."], "search": "The learned potential PET-MAD relaxed 72 starts, and then 48 changes to the lowest. One more had DFT's state on the clean face, held while the spectators settled. Some were set aside, as a spectator broke up (35 starts); it bonded to a spectator (31 starts); a spectator rose out of contact with the slab (1 start). Another learned potential relaxed the lowest again. DFT relaxed 6 of the proposed structures.", "reaction": "Al(solid) + 2 HCl(g) → AlCl2* + H2(g)", "its_energy_eV": {"covered": {"rev-vdW-DF2": -2.53, "r²SCAN+rVV10": -2.69, "optB88-vdW": -2.83, "RPBE": -1.96, "range": "0.87 eV, 35% of their mean size (0.30 eV without RPBE)", "signs": "agree"}, "clean": {"rev-vdW-DF2": -4.05, "r²SCAN+rVV10": -4.37, "optB88-vdW": -4.27, "RPBE": -3.21}}, "rise_from_the_clean_face_eV": {"rev-vdW-DF2": 1.52, "r²SCAN+rVV10": 1.68, "optB88-vdW": 1.44, "RPBE": 1.25, "range": "0.43 eV, 29% of their mean size (0.24 eV without RPBE)", "signs": "agree"}, "in_rev-vdW-DF2": {"bonded": "it lies clear of the slab; Al to a spectator's Cl (×2)", "bonded_on_the_clean_face": "Al to 3 Rh; Cl to 1 Rh", "bonds_to_the_slab_Å": "none, and the nearest contact is 5.77 Å", "own_bonds_Å": {"Al1–Cl2": 2.09, "Al1–Cl3": 2.09}, "bader_charge_e": 0.82, "bader_charges_e": {"Al1": 2.39, "Cl2": -0.78, "Cl3": -0.79}, "work_function_eV": {"the_layer_alone": 5.01, "with_it": 5.25}, "wavenumbers_cm-1": "33 62 81 103 115 234 307 479 580", "to_the_nearest_spectators_Å": ["Al1–Cl(l) 2.22", "Al1–Cl(l) 2.24", "Cl3–Cl(l) 3.66"], "structure_Å": "Al1 0.00 0.00 5.43; Cl2 1.56 0.30 6.79; Cl3 -1.97 -0.22 6.10; Cl(l) 0.56 -1.63 4.04; Cl(l) 0.12 1.64 3.91; Cl(l) -4.21 -0.67 3.24"}, "notes": ["AlCl2* is bound differently on the clean face (Al to 3 Rh; Cl to 1 Rh), so the two faces' values are of unlike states."], "doubts": ["Some of these results are doubtful; see the notes after them."], "notes_on_the_results": {"doubts": ["In rev-vdW-DF2 2 of 6 starts of AlCl2* didn't stay as they were. The lowest of those bonded to a spectator, or changed or pushed off one, 0.59 eV below the given state, which may be short-lived.", "In rev-vdW-DF2 1 of 3 starts of AlCl2* on the clean face didn't stay as they were. The lowest of those became AlCl* + Cl*, 0.01 eV above the given state, which may be short-lived."]}, "run_times": ["a search for a fragment's layers with the learned potential PET-MAD (96 atoms): 2,758 s on 16 vCPUs (AMD EPYC).", "anneals by molecular dynamics, and relaxations with a learned potential, and not DFT (84 atoms): 102 s on one shared H100.", "relaxations with a learned potential, and not DFT, 2 runs (84 to 87 atoms): 1 to 2 s each on one shared H100.", "rev-vdW-DF2 relaxation of a slab in our DFT code, 10 runs (84 to 87 atoms): 61 to 441 s each on 16 vCPUs (AMD EPYC, Intel Xeon).", "rev-vdW-DF2 single point on a slab in our DFT code, with a search for lower electronic states, 4 runs (84 to 87 atoms): 20 to 488 s each on 16 vCPUs (AMD EPYC, Intel Xeon).", "a search for a fragment's poses with the learned potential PET-MAD (67 atoms): 297 s on 16 vCPUs (Intel Xeon).", "a search for a fragment's poses among spectators with the learned potential PET-MAD (87 atoms): 926 s on 16 vCPUs (Intel Xeon).", "a search for spectators' places around a held fragment with the learned potential PET-MAD (87 atoms): 244 s on 16 vCPUs (AMD EPYC).", "r²SCAN+rVV10 single point on a slab in our DFT code, with a search for lower electronic states, 2 runs (84 to 87 atoms): 308 to 363 s each on 16 vCPUs (Intel Xeon).", "optB88-vdW single point on a slab in our DFT code, with a search for lower electronic states, 2 runs (84 to 87 atoms): 46 to 59 s each on 16 vCPUs (AMD EPYC).", "RPBE single point on a slab in our DFT code, with a search for lower electronic states, 2 runs (84 to 87 atoms): 40 to 50 s each on 16 vCPUs (AMD EPYC).", "rev-vdW-DF2 force constants of an adsorbate by finite differences in our DFT code (87 atoms): 923 s on 16 vCPUs (Intel Xeon)."]}